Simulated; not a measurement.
{"material": "amorphous Nb₀.₇Ta₀.₃O₂.₅ on monolayer WS₂", "family": "amorphous insulators on monolayer channels", "design": {"channel": "WS2", "host": "Nb", "guest": "Ta", "share": 0.3, "nitrogen": 0}, "what": "one periodic stack of amorphous Nb₀.₇Ta₀.₃O₂.₅ and monolayer WS₂, with two interfaces", "formula": "Nb21Ta9W12H8O79S24", "method": "A stack is periodic, with one perfect trigonal prismatic sheet of 12 formula units between the two faces of a film of the insulator. The film was melted and quenched alone by the learned potential PET-MAD, with every mass set to 25 u, and four hydrogens on each face, which extra anions balance (two H₂O in an oxide). Restraints kept it within 21 Å, the anions apart, and each hydrogen on an anion near its face. That potential, with D3's dispersion, laid the sheet on the film and set the stack's height. Then r²SCAN+rVV10 relaxed its atoms for up to about eight steps at Γ, and r²SCAN at one other k-point lined up the sheet and the film's middle by the potentials at their atoms. The insulator's edges are medians over 6 cells of the glass alone, which PET-MAD quenched and r²SCAN relaxed. They are from PBE0 with 1/ε∞ of exact exchange, in one snapshot of PET-MAD's zero-point and 300 K vibrations. The sheet is cut from the 2H crystal, as r²SCAN+rVV10 relaxes that. Its edges are the free sheet's in HSE06, each moved as spin–orbit coupling moves r²SCAN's. The code is our DFT code, but for the crystal, the spin–orbit shifts and the glass's ε∞, which are VASP's.", "check_against_measurements": {"summary": "This method failed its check, against 20 barriers for holes by photoemission on MoS₂ and WS₂ of one or more layers. A change of insulator was 1.31 eV off (root mean square), where 0.5 was allowed and predicting no change gives 1.28. The values were 1.0 eV off, and the worst, one each of TiO₂ and ZnO, 2.5 eV. Three changes of channel on silica were 0.95 eV off, against 0.57. Six conduction edges by internal photoemission were from 0.4 eV too low to 1.4 eV too high. These figures are from before hydrogen was tethered to the anions in the melt. The channel's gap, which the barrier for electrons subtracts, is unchecked, as are the density, the permittivity and the bonds.", "properties": {}}, "caveats": ["The barriers rest on the dipoles of the film's faces, which the potential and the assumed amount of hydrogen set, and the standard errors leave that out. The potential feels no long-range field, and nothing keeps a film unpolarised. So a stack's barriers are for the film's middle, between faces whose own can differ by 2 eV. An insulator that is grown on a sheet may meet it quite differently, and its screening of the sheet's gap isn't included.", "A stack has a gap if r²SCAN gives it over 0.3 eV at its one k-point. The others are averaged in, and the mean is unsound if they are the majority.", "By our own rule, a cell is partly crystallised if its cations' strongest Bragg peak is over half a perfect crystal's. Glassy ones have 0.15 to 0.4 of it, and some lie between.", "The hybrid's gaps of these glasses can miss those of real films by about 2 eV either way. Silica's is 9.9 eV against a measured 8.9 (Afanas'ev and Stesmans, 2000).", "The quick quench leaves defects in some films, such as molecules of water, or silicon with under four anions."], "this_stack": {"electron_barrier_ev": 0.261, "hole_barrier_ev": 2.901, "r2scan_gap_at_one_k_point_ev": 1.685}, "mean_of_all_stacks": {"electron_barrier_ev": 0.046, "hole_barrier_ev": 3.114, "percent_with_a_gap": 100.0}, "partly_crystallised": false, "strongest_bragg_peak_of_the_cations": 0.251, "closest_pair_across_without_hydrogen": {"atoms": "S–O", "angstrom": 2.82}, "hydrogens_on_no_anion": 0, "oxygens_with_two_or_more_hydrogens": 1, "quench_ps": 14.7, "structure_from_learned_potential": {"lattice_angstrom": [[10.97, 0.0, 0.0], [-5.485, 9.5, 0.0], [0.0, 0.0, 26.203]], "sites_fractional": [["W", 0.1541, 0.6578, 0.0538], ["S", 0.8206, 0.3239, 0.9956], ["S", 0.8213, 0.3237, 0.1138], ["W", 0.3205, 0.9907, 0.0542], ["S", 0.9868, 0.6567, 0.9944], ["S", 0.988, 0.6577, 0.1138], ["W", 0.1535, 0.1566, 0.0538], ["S", 0.8208, 0.8232, 0.994], ["S", 0.821, 0.8251, 0.1134], ["W", 0.3207, 0.4913, 0.0539], ["S", 0.9876, 0.1577, 0.9941], ["S", 0.9844, 0.1543, 0.1122], ["W", 0.4875, 0.8242, 0.0539], ["S", 0.1538, 0.4902, 0.9943], ["S", 0.1541, 0.4914, 0.1131], ["W", 0.488, 0.3243, 0.054], ["S", 0.1543, 0.9908, 0.9943], ["S", 0.1536, 0.9914, 0.1136], ["W", 0.6544, 0.657, 0.0541], ["S", 0.3206, 0.3242, 0.9945], ["S", 0.3202, 0.3243, 0.1129], ["W", 0.8194, 0.9893, 0.053], ["S", 0.4878, 0.6573, 0.9944], ["S", 0.4871, 0.6573, 0.1135], ["W", 0.6534, 0.1566, 0.0544], ["S", 0.3211, 0.8247, 0.9943], ["S", 0.3209, 0.824, 0.1136], ["W", 0.8205, 0.4912, 0.0545], ["S", 0.4878, 0.1573, 0.9947], ["S", 0.4872, 0.1578, 0.1139], ["W", 0.9875, 0.8236, 0.0539], ["S", 0.6545, 0.4906, 0.9945], ["S", 0.6536, 0.4907, 0.114], ["W", 0.9878, 0.3239, 0.0541], ["S", 0.6536, 0.9913, 0.994], ["S", 0.655, 0.9906, 0.1134], ["O", 0.6806, 0.717, 0.7929], ["O", 0.0793, 0.7761, 0.6046], ["O", 0.6013, 0.3586, 0.3257], ["O", 0.855, 0.707, 0.7255], ["Nb", 0.4079, 0.8851, 0.4102], ["Nb", 0.8886, 0.1787, 0.3002], ["O", 0.0349, 0.0134, 0.7607], ["Ta", 0.8221, 0.1167, 0.4285], ["O", 0.2429, 0.8049, 0.5185], ["O", 0.7837, 0.3235, 0.5854], ["O", 0.1933, 0.5762, 0.5772], ["O", 0.2214, 0.9613, 0.8162], ["O", 0.121, 0.3, 0.1969], ["O", 0.5966, 0.2699, 0.4188], ["Nb", 0.3684, 0.5948, 0.337], ["O", 0.7952, 0.6124, 0.607], ["O", 0.3528, 0.2616, 0.2384], ["O", 0.7742, 0.2567, 0.8779], ["O", 0.8522, 0.0821, 0.2369], ["O", 0.2962, 0.1639, 0.4346], ["O", 0.3566, 0.8162, 0.6145], ["O", 0.6185, 0.0869, 0.6366], ["O", 0.1582, 0.5618, 0.4737], ["O", 0.5957, 0.4062, 0.4973], ["Ta", 0.9399, 0.7858, 0.5596], ["O", 0.1282, 0.9031, 0.7015], ["Ta", 0.4571, 0.9594, 0.6657], ["O", 0.4478, 0.4221, 0.5696], ["O", 0.3491, 0.0485, 0.6323], ["O", 0.2465, 0.3766, 0.5028], ["Nb", 0.2203, 0.3219, 0.2512], ["O", 0.2841, 0.4714, 0.3934], ["O", 0.4157, 0.0297, 0.3533], ["O", 0.4203, 0.6182, 0.5407], ["O", 0.7036, 0.1595, 0.3065], ["O", 0.7719, 0.9037, 0.7162], ["Nb", 0.9295, 0.8827, 0.7017], ["O", 0.0327, 0.9462, 0.4047], ["O", 0.8176, 0.8074, 0.308], ["Ta", 0.8498, 0.8653, 0.3822], ["O", 0.513, 0.5719, 0.7166], ["Nb", 0.2722, 0.4283, 0.583], ["O", 0.0686, 0.301, 0.5818], ["O", 0.168, 0.5931, 0.344], ["O", 0.219, 0.81, 0.4165], ["O", 0.3251, 0.513, 0.6457], ["O", 0.9308, 0.8967, 0.6277], ["Nb", 0.1315, 0.6487, 0.6295], ["O", 0.2033, 0.414, 0.7402], ["O", 0.877, 0.554, 0.3208], ["O", 0.4432, 0.0244, 0.4619], ["O", 0.6552, 0.9775, 0.804], ["O", 0.0205, 0.0077, 0.545], ["Nb", 0.6565, 0.5509, 0.7503], ["O", 0.5119, 0.5772, 0.456], ["Nb", 0.9832, 0.4876, 0.3553], ["O", 0.9623, 0.5685, 0.4182], ["O", 0.7651, 0.9134, 0.4352], ["O", 0.7408, 0.2717, 0.7833], ["O", 0.5279, 0.1715, 0.5449], ["Ta", 0.392, 0.2022, 0.5922], ["O", 0.0143, 0.1442, 0.6772], ["Nb", 0.2496, 0.0277, 0.7484], ["Ta", 0.0775, 0.6848, 0.4722], ["O", 0.5083, 0.8339, 0.6992], ["Nb", 0.4634, 0.1991, 0.4742], ["O", 0.0902, 0.2094, 0.2993], ["Ta", 0.8134, 0.1421, 0.8337], ["O", 0.4462, 0.784, 0.3546], ["O", 0.2348, 0.2296, 0.6111], ["Nb", 0.3384, 0.5897, 0.7168], ["O", 0.7783, 0.1678, 0.493], ["Nb", 0.5788, 0.5555, 0.5175], ["O", 0.7668, 0.6676, 0.3854], ["Nb", 0.3108, 0.5295, 0.4623], ["Nb", 0.1205, 0.0595, 0.4698], ["Nb", 0.7588, 0.4469, 0.6352], ["O", 0.2221, 0.6663, 0.6944], ["O", 0.8704, 0.0659, 0.8789], ["Nb", 0.0966, 0.2098, 0.7401], ["Nb", 0.5871, 0.1843, 0.3547], ["O", 0.9696, 0.2176, 0.7861], ["O", 0.5275, 0.578, 0.3334], ["O", 0.6819, 0.5649, 0.249], ["O", 0.0125, 0.1421, 0.4563], ["O", 0.8616, 0.0464, 0.3552], ["O", 0.9699, 0.3698, 0.2927], ["O", 0.6067, 0.4306, 0.7997], ["O", 0.4177, 0.762, 0.4614], ["O", 0.9459, 0.625, 0.5262], ["O", 0.0475, 0.8558, 0.4904], ["O", 0.6378, 0.0561, 0.4006], ["O", 0.8211, 0.0743, 0.5876], ["O", 0.9603, 0.5041, 0.6502], ["O", 0.4151, 0.0262, 0.729], ["O", 0.7183, 0.4459, 0.7052], ["O", 0.2937, 0.1406, 0.5244], ["Nb", 0.0001, 0.1133, 0.6], ["O", 0.3053, 0.5175, 0.2714], ["Ta", 0.6118, 0.8231, 0.7629], ["O", 0.7551, 0.7229, 0.5295], ["O", 0.9033, 0.2916, 0.3886], ["Nb", 0.6967, 0.1427, 0.5598], ["O", 0.4133, 0.6886, 0.7784], ["O", 0.5563, 0.9392, 0.5449], ["O", 0.5597, 0.3242, 0.6276], ["O", 0.2781, 0.2128, 0.7421], ["Ta", 0.3842, 0.7785, 0.5428], ["Nb", 0.699, 0.5562, 0.3209], ["H", 0.9214, 0.124, 0.2097], ["H", 0.7088, 0.6483, 0.2293], ["H", 0.3982, 0.253, 0.2084], ["H", 0.8282, 0.8693, 0.2801], ["H", 0.753, 0.3027, 0.7482], ["H", 0.1345, 0.9338, 0.8338], ["H", 0.7885, 0.2581, 0.9143], ["H", 0.6935, 0.3176, 0.7992]]}, "structure_after_r2scan": {"lattice_angstrom": [[10.97, 0.0, 0.0], [-5.485, 9.5, 0.0], [0.0, 0.0, 26.203]], "sites_fractional": [["W", 0.1386, 0.6436, 0.0529], ["S", 0.806, 0.3103, 0.9944], ["S", 0.8056, 0.3102, 0.1133], ["W", 0.3053, 0.9769, 0.053], ["S", 0.9718, 0.6434, 0.9932], ["S", 0.9723, 0.6441, 0.113], ["W", 0.1384, 0.1433, 0.053], ["S", 0.8053, 0.8097, 0.9927], ["S", 0.805, 0.8101, 0.1127], ["W", 0.3053, 0.477, 0.053], ["S", 0.9724, 0.1441, 0.993], ["S", 0.9699, 0.1407, 0.1122], ["W", 0.472, 0.8102, 0.0529], ["S", 0.1385, 0.4766, 0.9932], ["S", 0.1393, 0.478, 0.1129], ["W", 0.4726, 0.3104, 0.0527], ["S", 0.1387, 0.9769, 0.993], ["S", 0.1385, 0.9769, 0.1129], ["W", 0.6385, 0.6432, 0.0528], ["S", 0.3053, 0.3102, 0.993], ["S", 0.3063, 0.3102, 0.1123], ["W", 0.8046, 0.9763, 0.0523], ["S", 0.4719, 0.6434, 0.993], ["S", 0.4721, 0.6436, 0.1128], ["W", 0.6383, 0.1428, 0.0534], ["S", 0.3052, 0.8103, 0.993], ["S", 0.3054, 0.8102, 0.1128], ["W", 0.8054, 0.4775, 0.0534], ["S", 0.4724, 0.1433, 0.9931], ["S", 0.4717, 0.1436, 0.113], ["W", 0.972, 0.8102, 0.0529], ["S", 0.6393, 0.477, 0.9929], ["S", 0.6383, 0.4769, 0.113], ["W", 0.973, 0.3101, 0.0535], ["S", 0.6382, 0.9771, 0.9928], ["S", 0.6387, 0.9761, 0.1128], ["O", 0.6857, 0.7194, 0.7934], ["O", 0.0856, 0.7813, 0.605], ["O", 0.6135, 0.367, 0.3281], ["O", 0.8602, 0.713, 0.7255], ["Nb", 0.4133, 0.8911, 0.4102], ["Nb", 0.8975, 0.1856, 0.3019], ["O", 0.0375, 0.019, 0.7616], ["Ta", 0.8274, 0.1217, 0.4287], ["O", 0.2458, 0.8066, 0.5191], ["O", 0.7871, 0.3258, 0.586], ["O", 0.2023, 0.5831, 0.5756], ["O", 0.2238, 0.9657, 0.8166], ["O", 0.1199, 0.2929, 0.1991], ["O", 0.6052, 0.272, 0.4206], ["Nb", 0.3733, 0.5995, 0.3362], ["O", 0.8011, 0.618, 0.6079], ["O", 0.3619, 0.2715, 0.2426], ["O", 0.7705, 0.259, 0.8749], ["O", 0.8596, 0.0772, 0.2417], ["O", 0.3018, 0.1691, 0.4347], ["O", 0.3611, 0.8208, 0.6144], ["O", 0.623, 0.0884, 0.6374], ["O", 0.1635, 0.5658, 0.4729], ["O", 0.599, 0.4126, 0.4972], ["Ta", 0.9466, 0.7924, 0.5597], ["O", 0.1322, 0.9107, 0.7011], ["Ta", 0.4599, 0.9614, 0.6658], ["O", 0.4521, 0.4246, 0.5703], ["O", 0.3549, 0.0535, 0.6324], ["O", 0.255, 0.3849, 0.5025], ["Nb", 0.2253, 0.3275, 0.2523], ["O", 0.2915, 0.4739, 0.3925], ["O", 0.4216, 0.0349, 0.3549], ["O", 0.4299, 0.6235, 0.5422], ["O", 0.7077, 0.1606, 0.3082], ["O", 0.7759, 0.9072, 0.7165], ["Nb", 0.9346, 0.888, 0.7014], ["O", 0.0367, 0.9483, 0.4058], ["O", 0.8225, 0.8113, 0.3095], ["Ta", 0.854, 0.8691, 0.3838], ["O", 0.5195, 0.5825, 0.7159], ["Nb", 0.279, 0.4347, 0.5833], ["O", 0.0749, 0.3079, 0.5815], ["O", 0.1739, 0.5967, 0.3443], ["O", 0.2241, 0.8119, 0.4171], ["O", 0.3277, 0.517, 0.6461], ["O", 0.9361, 0.9019, 0.627], ["Nb", 0.1387, 0.654, 0.6285], ["O", 0.2079, 0.4175, 0.7405], ["O", 0.8896, 0.5699, 0.3216], ["O", 0.4456, 0.0255, 0.4633], ["O", 0.656, 0.9757, 0.8051], ["O", 0.0268, 0.013, 0.5449], ["Nb", 0.6597, 0.556, 0.7498], ["O", 0.5194, 0.5853, 0.4568], ["Nb", 0.9883, 0.4947, 0.3545], ["O", 0.9647, 0.5688, 0.4192], ["O", 0.7698, 0.9185, 0.4365], ["O", 0.7309, 0.2635, 0.7789], ["O", 0.5326, 0.1791, 0.5445], ["Ta", 0.3988, 0.2067, 0.5921], ["O", 0.018, 0.1447, 0.6771], ["Nb", 0.2533, 0.0327, 0.749], ["Ta", 0.08, 0.6868, 0.4724], ["O", 0.511, 0.8361, 0.6999], ["Nb", 0.4695, 0.2034, 0.4746], ["O", 0.0989, 0.2243, 0.3035], ["Ta", 0.8137, 0.1456, 0.8324], ["O", 0.4513, 0.7879, 0.3556], ["O", 0.2375, 0.2323, 0.6105], ["Nb", 0.3411, 0.5947, 0.7182], ["O", 0.7827, 0.172, 0.4935], ["Nb", 0.5847, 0.5623, 0.5183], ["O", 0.7697, 0.6707, 0.3871], ["Nb", 0.3168, 0.5354, 0.4609], ["Nb", 0.1268, 0.0648, 0.4701], ["Nb", 0.7649, 0.4522, 0.6355], ["O", 0.2263, 0.672, 0.6943], ["O", 0.8801, 0.0761, 0.8763], ["Nb", 0.0978, 0.212, 0.7407], ["Nb", 0.5948, 0.1894, 0.3554], ["O", 0.9678, 0.2235, 0.7836], ["O", 0.5327, 0.5823, 0.3322], ["O", 0.6946, 0.5731, 0.2499], ["O", 0.0184, 0.1471, 0.4568], ["O", 0.8679, 0.052, 0.3572], ["O", 0.9696, 0.3752, 0.2923], ["O", 0.6035, 0.4316, 0.7976], ["O", 0.4228, 0.7648, 0.4629], ["O", 0.9512, 0.6287, 0.5271], ["O", 0.0537, 0.8595, 0.4909], ["O", 0.642, 0.0584, 0.4019], ["O", 0.8302, 0.0819, 0.5876], ["O", 0.9673, 0.5083, 0.6484], ["O", 0.4152, 0.0266, 0.7292], ["O", 0.7264, 0.452, 0.7054], ["O", 0.2976, 0.1435, 0.5245], ["Nb", 0.0116, 0.1208, 0.6005], ["O", 0.3085, 0.5252, 0.2706], ["Ta", 0.616, 0.8248, 0.7629], ["O", 0.7628, 0.7293, 0.53], ["O", 0.9069, 0.2952, 0.3876], ["Nb", 0.7044, 0.1449, 0.5608], ["O", 0.4161, 0.6895, 0.7797], ["O", 0.5594, 0.9461, 0.5458], ["O", 0.5659, 0.3289, 0.6277], ["O", 0.2812, 0.2166, 0.7415], ["Ta", 0.3889, 0.7814, 0.5414], ["Nb", 0.7063, 0.5644, 0.3217], ["H", 0.9207, 0.1204, 0.2121], ["H", 0.7352, 0.6553, 0.2284], ["H", 0.3941, 0.2463, 0.2123], ["H", 0.8264, 0.8706, 0.2815], ["H", 0.7532, 0.3085, 0.7458], ["H", 0.1411, 0.9423, 0.8366], ["H", 0.7844, 0.2673, 0.9115], ["H", 0.6844, 0.3077, 0.7964]]}, "definitions": "The barrier for holes is the channel's valence edge less the insulator's, and that for electrons is the insulator's conduction edge less the channel's. By our own rule, the glass's valence edge passes over one filled level for every 20 anions, which in oxides usually puts it 0.2 to 0.7 eV under the highest, and with nitrogen can put it further. Its conduction edge passes over up to as many empty levels that are spread over fewer than ten atoms.", "run_times": ["r²SCAN and HSE06 on the channel in our DFT code, 2 runs (3 to 12 atoms): 22 to 28 s each on 16 vCPUs (AMD EPYC, Intel Xeon).", "melt, quench and vibrations of the glass with PET-MAD, 6 runs (105 atoms): 2,056 to 2,418 s each on 4 vCPUs (AMD EPYC).", "r²SCAN relaxation of the glass in our DFT code, 6 runs (105 atoms): 276 to 615 s each on 16 vCPUs (AMD EPYC, Intel Xeon).", "levels of the glass in our DFT code, once with HSE06 and twice with dielectric-dependent PBE0, 6 runs (105 atoms): 325 to 649 s each on 16 vCPUs (AMD EPYC, Intel Xeon).", "melt and quench of the film with PET-MAD, 16 runs (117 atoms): 843 to 2,628 s each on 4 vCPUs (AMD EPYC, Intel Xeon).", "relaxation of the sheet on the film with PET-MAD and D3, 16 runs (153 atoms): 377 to 620 s each on 4 vCPUs (AMD EPYC).", "r²SCAN+rVV10 relaxation of the stack in our DFT code, 16 runs (153 atoms): 57 to 118 s each on 16 vCPUs (AMD EPYC)."]}